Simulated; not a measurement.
{"formula": "ScHfFeRu", "space_group": "P4mm", "property": "electric field gradients and quadrupole couplings", "method": {"name": "r²SCAN", "program": "dft", "known_error": "In our tests on 74 crystals, none a known magnet or with a U, 83 quadrupole couplings lay typically 10% from the measured ones, but small ones can be far off, and in four salts with nearly degenerate d orbitals Fe's Mössbauer splittings were mostly 1.6 to 3 times too large."}, "notes": ["The gradients are for atoms at rest. Vzz is the tensor's principal value of largest size. A coupling is the size of eQVzz/h, for the isotope's tabulated quadrupole moment Q (Stone, IAEA, INDC(NDS)-0833, 2021).", "Spin–orbit coupling is left out, which can move the gradients at and beside Hf. In our tests it moved some heavy elements' by next to nothing, and Bi's in Bi₂Se₃ by over half.", "The remaining notes are on the crystal's structure and ground state.", "r²SCAN puts the magnetic metals Cr, Fe and Co too low in energy beside many of their compounds, so one that has been made can seem unstable, most of all where that element is among its competing phases.", "r²SCAN can give a metal moments that are too large, or that the real one lacks, and can choose the wrong order."], "caution": "Some of these results are doubtful; see the notes after them.", "structure": {"cell": {"a": 3.21, "c": 6.379}, "sites": [["Sc", "1a", 0, 0, 0], ["Hf", "1a", 0, 0, 0.4999], ["Fe", "1b", 0.5, 0.5, 0.2575], ["Ru", "1b", 0.5, 0.5, 0.7436]], "relaxed_in": "r²SCAN", "starting_structure": "a calculated one from the Alexandria database"}, "values": {"sites": {"Sc": {"Vzz_1e21_V_per_m2": 0.12, "asymmetry": 0.0, "Vzz_axis": "along c", "isotope": "45Sc", "quadrupole_coupling_size_MHz": 0.62, "highest_NQR_line_MHz": 0.133}, "Hf": {"Vzz_1e21_V_per_m2": 6.12, "asymmetry": 0.0, "isotope": "177Hf", "quadrupole_coupling_size_MHz": 499, "highest_NQR_line_MHz": 107}, "Fe": {"Vzz_1e21_V_per_m2": 0.82, "asymmetry": 0.0}, "Ru": {"Vzz_1e21_V_per_m2": 1.91, "asymmetry": 0.0, "isotope": "101Ru", "quadrupole_coupling_size_MHz": 21.3, "highest_NQR_line_MHz": 6.39}}}, "ground_state": {"method": "r²SCAN", "program": "dft", "energy_above_hull_meV_per_atom": 132, "magnetic_order": "antiferromagnetic"}, "notes_on_the_results": {"notes": ["At Sc, a coarser mesh of k-points changes the gradient by 29%.", "At Hf, Fe and Ru, a coarser mesh of k-points may change the gradient by up to a quarter, or by 0.04 × 10²¹ V/m² where it is small.", "The gradients are those of the magnetic state, whose order, uneven filling of the orbitals or slight distortion can give a site a gradient or an asymmetry that the structure's symmetry forbids. Where it makes a site's atoms differ, the largest is given. Vzz runs from −0.098 to +0.117 at Sc, from +4.36 to +6.12 at Hf, from +0.59 to +0.82 at Fe and from −0.34 to +1.91 at Ru. An NQR line leaves out the hyperfine field of that order, which would split it."]}, "run_times": {"this_property": ["r²SCAN single point with electric field gradients, 2 runs (16 atoms, spin-polarised): 73 s (324 k-points) and 1.9 min (784 k-points) on 16 vCPUs (AMD EPYC)."]}}